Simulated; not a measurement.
{"formula": "HfV2O7", "space_group": "Pa-3", "property": "point defect", "of": {"defect": "Al on Hf's site"}, "method": {"name": "HSE06 supercell at one k-point, with the atoms held where r²SCAN left them after a search in PBEsol, and corrected for its size", "program": "VASP 6.6.1, with our DFT code for the band gap and the permittivities, and pydefect 0.10.1 for the correction", "known_error": "Only two deep acceptors' levels were checked, which were 0.06 and 0.13 eV deeper than measured; it binds localised holes less deeply than our study in r²SCAN, by up to 2 eV in the widest gaps."}, "notes": ["VASP then ran HSE06 on six of the defect's structures and on the perfect cell, with the atoms held. Those are the states that were stable in r²SCAN or might become so, and the hybrid hasn't tested any other charge. The valence-band top is the perfect cell's highest level, moved by r²SCAN's step from its k-point to the true top, and the gap of 4.1 eV is HSE06's by our DFT code. These values leave out spin–orbit coupling, which hardly changes the ground state's gap.", "Only the nearest neighbours are listed, so longer bonds may be left out.", "In such a compound of V, HSE06's gap may be too wide as well as too narrow, and the levels' depths err with it.", "The remaining notes are on the crystal's structure and ground state.", "In our tests on thirteen oxides of pentavalent V, the gap in r²SCAN was from 13% narrower than the measured one to 30% wider, and more often wider."], "caution": "Some of these results are doubtful; see the notes after them.", "structure": {"cell": {"a": 8.874}, "sites": [["Hf", "4a", 0, 0, 0], ["V", "8c", 0.3854, 0.3854, 0.3854], ["O", "4b", 0.5, 0.5, 0.5], ["O", "24d", 0.0634, 0.7039, 0.4078]], "relaxed_in": "r²SCAN", "starting_structure": "a calculated one from the Materials Project"}, "values": {"host_band_gap_eV": 4.14, "stable_charges": [0, -1], "further_charges_may_be_stable": true, "transition_levels": [{"charges": "0/-1", "above_valence_band_eV": 0.86, "below_conduction_band_eV": 3.29}]}, "ground_state": {"method": "r²SCAN", "program": "our DFT code", "energy_above_hull_meV_per_atom": 0, "magnetic_order": "none"}, "notes_on_the_results": {"notes": ["Charges from +3 to −1 were calculated, in a supercell of 80 atoms whose images lie 12.6 Å apart. There, at one mean-value k-point, away from Γ, VASP relaxed 17 defect structures with PBEsol, and then, with r²SCAN, the best at each charge that the defect held. A relaxation stops, often at its first step in the second functional, once it is predicted to gain under 4 meV more in the first or 8 meV in the second, and that gain is counted. One that runs out of steps may have up to 50 meV left. The size correction (after Kumagai and Oba) uses a static permittivity of 14.4.", "The study in r²SCAN has these doubts. At a charge of +2 the last hole lies on the host, is repelled by the defect, and is bound by less than the valence-band top moves from r²SCAN to HSE06, so that charge isn't counted. At a charge of +1, but for the move of the valence-band top to HSE06's, holes are bound hardly more deeply than in the perfect crystal, if at all, and may lie on the host. So that charge isn't counted. By this method a hole also traps itself in the perfect crystal, by 0.54 eV, so no more than the rest of its depth binds it to the defect. Whether a charge more positive than 0 is stable isn't known, since that turns on an energy that this method can't give. The hybrid ran only on its structures, so a level beside a charge of +1 isn't settled here either.", "A charge of +2 isn't counted, since in r²SCAN the last carrier at +2 lies on the host, and is repelled by the defect.", "As the Fermi level rises through the gap, the defect's charge seems to go from +2 to 0, then −1. (+2/0) isn't settled, and came out 0.67 eV above the valence-band top and 3.47 eV below the conduction-band bottom. It takes more than one electron at once (negative U), and there the charge +1 lies 0.56 eV higher. (0/−1) lies 0.86 eV above the valence-band top and 3.29 eV below the conduction-band bottom.", "Counting from the valence-band top, the study from r²SCAN's energies, in the same gap, has (+2/+1) at 0.60 eV; (+1/0) unsettled at 0.79 eV; (0/−1) at 1.11 eV. That study's energy at a charge of 0 isn't plain r²SCAN's, whose self-interaction tends to spread a carrier. The trapped hole's energy is taken from its orbital, as calculated in the same structure without that carrier. Not all of that study's levels are settled.", "At a charge of −1, it has 6 O at 1.92 Å, where Hf had 6 O at 2.06 Å. At a charge of 0, with one unpaired electron and 50% of the atoms' spin on one O, it has 6 O at 1.86 to 1.99 Å, where Hf had 6 O at 2.06 Å. At a charge of +2, with one unpaired electron and 41% of the atoms' spin on one O and one V, it has 6 O at 1.80 to 2.06 Å, where Hf had 6 O at 2.06 Å, and lies 0.3 Å off the site, and 2 O atoms have moved 0.7 to 0.8 Å off their sites, and two O have formed a bond of 1.47 Å.", "At a charge of +2, HSE06 leaves a force of 2.0 eV/Å, net of any in the perfect cell, on an atom, so that state might gain up to some tenths of an eV by relaxing. With self-interaction taken out, the study in r²SCAN traps a hole 1.11 eV from the valence-band top, at a charge of 0. Methods can differ by half an eV or more on such a carrier, even on one structure.", "In r²SCAN another spin lay about as low at a charge of +1. The hybrid wasn't run with that spin, so such a charge may be more stable than it seems here."]}, "run_times": {"this_property": ["Our DFT code, HSE06 single point with band energies (40 atoms, 3×3×3 k-mesh, bands at 1 k-point): 2.8 min on 32 vCPUs (AMD EPYC).", "Our DFT code, r²SCAN single point with band energies (40 atoms, 32 k-points, bands at 4 k-points): 17 s on 4 vCPUs (AMD EPYC 9R45).", "Our DFT code, r²SCAN DFPT Γ-point phonons, permittivity and Born charges with their ground state (40 atoms, 3×3×3 k-mesh, further k-points of its own for the field's response): 12 min on 4 vCPUs (Intel Xeon Platinum 8259CL).", "pydefect, finite-size charge corrections, 30 runs: 2 to 3 s each on 4 vCPUs (AMD EPYC), summing to 62 s.", "Its runs, timed or not, include those on the perfect crystal, and the semilocal search for the defect's structures."]}}